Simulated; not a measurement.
{"formula": "Ag6GeO4(SO4)", "space_group": "I4_1/amd", "property": "Seebeck coefficient against doping and temperature", "of": {"carriers": "electrons"}, "method": {"name": "Boltzmann equation at a constant relaxation time, on HSE06's bands with spin–orbit coupling, as our own script fitted them to its levels and r²SCAN's", "program": "The DFT code and BoltzTraP2 26.3.1", "known_error": "In our tests on five undoped semimetals at 300 K, it had the wrong sign in two, and missed the measured coefficients by 8 to 79 μV/K, while it gave another, Fe₂VAl, a false gap of about 1 eV. In later tests with the DFT code on ScAs and WSi₂, whose bands overlap by over 1 eV, it had the right signs, and missed their small coefficients by up to 7 μV/K. In our tests on 16 doped crystals with gaps under 1 eV in r²SCAN, it missed 66 measured coefficients by 20 μV/K in the median, and nine in ten by under 70."}, "notes": ["BoltzTraP2 interpolated the bands from 49 k-points that symmetry leaves distinct, and misses further points near the edges by about 3 meV.", "Each mass is that of one parabolic band with as many electrons and the same conductivity or Seebeck coefficient. Those are of the electrons alone, and count the undoped crystal's own among them.", "The values without an axis are for grains of all orientations side by side.", "While one sign of carrier conducts, the coefficient depends on how the relaxation time changes with energy, and not on its length. The second set of values has scattering in proportion to the density of states, which in doped crystals missed measurements by more, nearly always falling short, and sometimes had the wrong sign.", "The highest power factor is sought among the dopings of 10¹⁷ to 10²¹ per cm³ that give the coefficient the carriers' own sign, and leave the Fermi level within 0.5 eV of the gap.", "Doping only moves the Fermi level in the static crystal's bands, which is crude at 10²¹ per cm³. Phonon drag and polarons are left out, and whether the crystal can be so doped or so heated isn't calculated.", "The remaining notes are on the crystal's structure and ground state.", "r²SCAN puts Cu's and Ag's filled d levels too high, so such a compound's gap is typically 0.8 to 1.5 eV too narrow, and can close."], "caution": "Some of these results are doubtful; see the notes after them.", "values": {"net_doping_per_cm3": [1e+18, 1e+19, 1e+20, 1e+21], "seebeck_coefficient_microvolt_per_K": {"300 K": [-429, -236, -79, null], "600 K": [-516, -321, -141, null], "900 K": [-418, -371, -188, null]}, "seebeck_coefficient_with_scattering_by_density_of_states_microvolt_per_K": {"300 K": [-380, -192, -50, null], "600 K": [-467, -272, -99, null], "900 K": [-452, -320, -138, null]}, "seebeck_coefficient_by_axis_microvolt_per_K": {"a": {"300 K": [-426, -234, -80, null], "600 K": [-515, -320, -142, null], "900 K": [-380, -369, -186, null]}, "c": {"300 K": [-432, -239, -78, null], "600 K": [-518, -321, -140, null], "900 K": [-474, -374, -190, null]}}, "conductivity_over_relaxation_time_1e18_per_ohm_m_s": {"300 K": [0.047, 0.47, 4.5, null], "600 K": [0.045, 0.45, 4.3, null], "900 K": [0.069, 0.43, 4.2, null]}, "conductivity_over_relaxation_time_by_axis_1e18_per_ohm_m_s": {"a": {"300 K": [0.041, 0.41, 3.8, null], "600 K": [0.039, 0.39, 3.7, null], "900 K": [0.062, 0.37, 3.6, null]}, "c": {"300 K": [0.059, 0.59, 5.9, null], "600 K": [0.058, 0.58, 5.6, null], "900 K": [0.085, 0.56, 5.4, null]}}, "undoped_seebeck_coefficient_microvolt_per_K": {"600 K": -311, "900 K": -268}, "undoped_seebeck_coefficient_with_scattering_by_density_of_states_microvolt_per_K": {"600 K": -591, "900 K": -433}, "undoped_seebeck_coefficient_by_axis_microvolt_per_K": {"a": {"600 K": -199, "900 K": -190}, "c": {"600 K": -505, "900 K": -396}}, "undoped_conductivity_over_relaxation_time_1e18_per_ohm_m_s": {"600 K": 0.0021, "900 K": 0.047}, "undoped_conductivity_over_relaxation_time_by_axis_1e18_per_ohm_m_s": {"a": {"600 K": 0.002, "900 K": 0.044}, "c": {"600 K": 0.0023, "900 K": 0.053}}, "undoped_carriers_of_each_sign_per_cm3": {"600 K": 3.2e+16, "900 K": 8.1e+17}, "fermi_level_above_the_conduction_band_bottom_eV": {"300 K": [-0.06, 0.0, 0.12, null], "600 K": [-0.18, -0.06, 0.1, null], "900 K": [-0.29, -0.14, 0.07, null]}, "conductivity_mass_in_electron_masses": {"300 K": [0.6, 0.6, 0.62, null], "600 K": [0.62, 0.63, 0.65, null], "900 K": [0.65, 0.65, 0.68, null]}, "seebeck_mass_in_electron_masses": {"300 K": [0.61, 0.6, 0.59, null], "600 K": [0.6, 0.6, 0.6, null], "900 K": [0.61, 0.61, 0.62, null]}, "highest_power_factor_over_relaxation_time_1e10_W_per_m_K2_s": {"300 K": 3.3, "600 K": 8.7, "900 K": 16}, "doping_at_that_power_factor_per_cm3": {"300 K": 4e+19, "600 K": 1e+20, "900 K": 3e+20}, "seebeck_coefficient_at_that_power_factor_microvolt_per_K": {"300 K": -140, "600 K": -136, "900 K": -124}, "gap_of_these_bands_eV": 0.78}, "structure": {"origin_choice": 2, "cell": {"a": 6.981, "c": 18.301}, "sites": [["Ag", "8e", 0, 0.25, 0.1077], ["Ag", "16f", 0.2098, 0, 0], ["Ge", "4a", 0, 0.75, 0.125], ["S", "4b", 0, 0.25, 0.375], ["O", "16h", 0, 0.0412, 0.8209], ["O", "16h", 0, 0.0758, 0.4217]], "relaxed_in": "r²SCAN", "starting_structure": "a measured one from the Crystallography Open Database"}, "ground_state": {"method": "r²SCAN", "program": "dft", "energy_above_hull_meV_per_atom": 0, "magnetic_order": "none"}, "notes_on_the_results": {"notes": ["The bands are r²SCAN's, corrected by a fit to HSE06's own levels at 33 k-points. Near the edges the fit misses a point that is left out of it by about 5 meV, on average.", "The bands have a gap of 0.78 eV, against next to no gap or overlap in r²SCAN with spin–orbit coupling. HSE06 was made self-consistent on a thin k-mesh, which can widen a narrow gap by about 0.05 eV.", "Within 0.3 eV of their bottom, the conduction bands have minima at Γ (one valley).", "If the real crystal has a gap, even HSE06 may leave it too narrow or closed, since the structure was relaxed without one, which can move the bonds that set it.", "The undoped crystal's own electrons and holes change the coefficient by 10 μV/K or more up to 10¹⁸ per cm³ at 900 K, and the second set's often at heavier doping and lower temperature too. Those values hang on the gap, and on giving electrons and holes the same relaxation time.", "The undoped values hang on the gap, and the coefficient above all on the assumption that electrons and holes have the same relaxation time. At 600 K they hold only for a perfect crystal, since a real one's defects can outnumber so few carriers. At 300 K the gap is too wide for the sums to give them.", "A null Seebeck coefficient at one doping is where the Fermi level would lie over 0.5 eV beyond the gap, which wasn't calculated."]}, "run_times": {"this_property": ["r²SCAN+SOC single point with band energies, 5 runs (32 atoms, 147 k-points): from 54 s (bands at 3 k-points) to 86 s (bands at 24 k-points) on 16 vCPUs (AMD EPYC), summing to 5.8 min.", "Gaussian-process model of a hybrid's correction to the bands, 3 runs: 1 s each on 4 vCPUs, summing to 3 s.", "HSE06+SOC single point with band energies, 5 runs (32 atoms, 9 k-points, bands at 6 k-points, light settings): 2.5 to 4.7 min each on 32 vCPUs, summing to 16 min.", "BoltzTraP2, band interpolation and Boltzmann transport (32 atoms, 8 bands, 49 irreducible k-points): 4 s on 4 vCPUs (AMD EPYC).", "BoltzTraP2, band interpolation and search for valleys (32 atoms, 8 bands, 49 irreducible k-points): 3 s on 4 vCPUs (AMD EPYC).", "Together these used 9.9 vCPU-hours."]}}